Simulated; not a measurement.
{"formula": "Fr2LiNbS4", "space_group": "P-1", "property": "relaxed structure and formation energy", "method": {"name": "r²SCAN+rVV10", "program": "dft", "known_error": "On compounds with a large volume per atom in our tests, it missed measured formation enthalpies by 0.06 eV per atom and volumes by 1.7% on average."}, "notes": ["A learned potential took the relaxation's first steps, and DFT finished it. No distortion of lower symmetry was looked for, except any that an order of spins or orbitals brings, so the crystal may be unstable against one.", "The values with spin–orbit coupling rest on a further run, with no atom moved. All the others leave it out.", "The hull is built from a list of measured and predicted phases of these elements, in the same method. Most of those were relaxed by a learned potential and then loosely by DFT, which in a few left the potential's cell as it was.", "A label such as Fr1 counts that element's sites, in the structure's order.", "Our list of phases has no other structure of this formula, so none was compared.", "Nearly all the compounds of Fr from which the hull is built are copies of like elements' compounds, so a missing competing phase is likelier than usual.", "Francium has no stable isotope, so this crystal is radioactive.", "The gap in r²SCAN+rVV10 is typically 20 to 30% too narrow, by our tests."], "structure": {"cell": {"a": 6.976, "b": 7.358, "c": 9.909, "alpha": 97.36, "beta": 92.23, "gamma": 90.68}, "sites": [["Fr", "2i", 0.1299, 0.1933, 0.159], ["Fr", "2i", 0.3048, 0.7579, 0.506], ["Li", "2i", 0.4006, 0.6703, 0.0734], ["Nb", "2i", 0.2182, 0.2994, 0.7527], ["S", "2i", 0.0817, 0.693, 0.1647], ["S", "2i", 0.1958, 0.2592, 0.5224], ["S", "2i", 0.3859, 0.0684, 0.83], ["S", "2i", 0.3943, 0.5619, 0.8266]], "relaxed_in": "r²SCAN+rVV10", "before_relaxation": {"source": "a guess, made by putting other elements into another crystal's structure, with its cell estimated from like compounds, by learned potentials and a fit to DFT's volumes", "space_group": "P-1", "cell": {"a": 7.049, "b": 7.484, "c": 10.002, "alpha": 97.14, "beta": 92.64, "gamma": 91.32}, "sites": [["Fr", "2i", 0.1307, 0.2001, 0.1545], ["Fr", "2i", 0.3008, 0.7598, 0.5128], ["Li", "2i", 0.4041, 0.6696, 0.0763], ["Nb", "2i", 0.2118, 0.2983, 0.749], ["S", "2i", 0.0914, 0.7014, 0.1734], ["S", "2i", 0.1999, 0.2589, 0.5173], ["S", "2i", 0.3763, 0.0703, 0.8302], ["S", "2i", 0.3844, 0.5619, 0.8288]]}}, "values": {"formation_energy_eV_per_atom": -1.442, "energy_above_hull_meV_per_atom": 0, "band_gap_eV": 2.78, "gap_is_direct": false, "least_direct_gap_eV": 2.88, "density_g_per_cm3": 4.44, "volume_Å3_per_atom": 31.5, "magnetic_order": "none", "formation_energy_with_spin_orbit_eV_per_atom": -1.444, "band_gap_with_spin_orbit_eV": 2.77, "least_direct_gap_with_spin_orbit_eV": 2.88, "dimensions_of_bonding": 3, "is_polar": false, "nearest_neighbours_Å": {"Nb–S": 2.26, "Li–S": 2.43, "Fr–S": 3.49}, "neighbours": {"Fr1": "9 S at 3.58 to 4.09 Å", "Fr2": "7 S at 3.49 to 3.76 Å [2 more S at 4.35 to 4.41 Å]", "Li": "4 S at 2.43 to 2.52 Å [LiS₄, with angles of 93 to 120°]", "Nb": "4 S (1 at 2.26, 2 at 2.27 and 1 at 2.30 Å) [NbS₄ tetrahedron, angles 105 to 113°]", "S1 and S3": "1 Nb at 2.27 Å, 1 Li at 2.43 to 2.49 Å and 4 Fr at 3.64 to 4.07 Å", "S2": "1 Nb at 2.26 Å and 5 Fr at 3.49 to 3.76 Å", "S4": "1 Nb at 2.30 Å, 2 Li at 2.47 and 2.52 Å and 3 Fr (1 at 3.69, 1 at 3.75 and 1 at 4.09 Å)"}, "shortest_distances_of_other_pairs_Å": {"Li–Nb": 3.1, "Li–Li": 3.1}, "lowest_mixture_of_other_formulas": [{"formula": "Fr3NbS4", "space_group": "Pnma", "share_of_atoms": 0.667, "formation_energy_eV_per_atom": -1.467, "structure_is_by_analogy": true}, {"formula": "Li3NbS4", "space_group": "I-43m", "share_of_atoms": 0.333, "formation_energy_eV_per_atom": -1.359, "structure_is_from": "the Materials Project"}], "energy_above_that_mixture_meV_per_atom": -11}, "notes_on_the_results": {"notes": ["Through its 4 S, Li shares edges with 1 Li and 1 Nb, and corners with 2 Nb. Through its 4 S, Nb shares an edge with 1 Li, and corners with 2 Li. That count leaves out Fr.", "The formation energy is relative to bcc Fr (a calculated form, as the solid has never been made), bcc Li, bcc Nb and orthorhombic S₈.", "The relaxed crystal is itself among the listed phases, one built by analogy with a form of Cs₂LiNbS₄.", "No moments survive from a start with parallel spins.", "The band gap is indirect, from the zone-boundary point k = (0.5, 0, −0.5) to the zone-boundary point k = (0.5, −0.5, 0). The least direct gap lies at the zone-boundary point k = (0.5, 0, −0.5). Here k is in the reciprocal axes of the conventional cell."]}, "run_times": {"relaxation_and_ground_state": ["The learned potential PET-MAD, first guess at the structure, which DFT may not use (16 atoms): 12 s on 4 vCPUs (AMD EPYC).", "r²SCAN+rVV10 single point, 2 runs (16 atoms): 16 s (80 k-points) and 64 s (18 k-points, spin-polarised) on 16 vCPUs.", "r²SCAN+rVV10 single point (16 atoms, 18 k-points): 61 s on 4 vCPUs (Intel Xeon).", "r²SCAN+rVV10 relaxation (16 atoms, 18 k-points, 8 steps): 2.3 min on 16 vCPUs (Intel Xeon).", "r²SCAN+rVV10 single point with band energies, 3 runs (16 atoms, 18 k-points): from 19 s (bands at 30 k-points) to 53 s (bands at 107 k-points) on 16 vCPUs (Intel Xeon), summing to 1.7 min.", "r²SCAN+rVV10+SOC single point with band energies (16 atoms, 18 k-points, bands at 11 k-points): 2.5 min on 16 vCPUs (Intel Xeon).", "Together these used 2.2 vCPU-hours."]}}